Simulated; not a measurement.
{"formula": "KNaSrBr4", "space_group": "Imma", "property": "spin–orbit splittings at the band edges", "method": {"name": "r²SCAN with spin–orbit coupling", "program": "dft", "known_error": "In our tests on 11 semiconductors with no atom heavier than tellurium, r²SCAN's split-off energies were typically 5% under the measured ones (in Carrier and Wei, arXiv:cond-mat/0403409), while its gaps are usually too narrow, and its spin splittings have had only one test against measurement (Sakano et al., arXiv:1205.3005)."}, "notes": ["The bands, and so the gap, were made self-consistent with spin–orbit coupling, with no atom moved.", "The crystal has an inversion, which with time reversal keeps every level twofold, so no band's spins are split.", "The remaining notes are on the crystal's structure and ground state.", "The gap of a halide in r²SCAN+rVV10 is typically 25 to 35% too narrow, by our tests."], "caution": "The crystal's structure or ground state is in some doubt; see the notes after the results.", "values": {"r²SCAN_gap_without_the_coupling_eV": 4.71, "r²SCAN_gap_with_the_coupling_eV": 4.63, "valence_top_at": "Γ", "conduction_bottom_at": "Γ", "valence_spin_splitting_meV": 0, "valence_spin_splitting_coefficient_α_eV_Å": 0, "conduction_spin_splitting_meV": 0, "conduction_spin_splitting_coefficient_α_eV_Å": 0}, "structure": {"cell": {"a": 9.976, "b": 9.587, "c": 9.95}, "sites": [["K", "4e", 0, 0.25, 0.5865], ["Na", "4c", 0.25, 0.25, 0.25], ["Sr", "4a", 0, 0, 0], ["Br", "8h", 0, 0.0586, 0.2949], ["Br", "8i", 0.1892, 0.25, -0.0356]], "relaxed_in": "r²SCAN+rVV10", "starting_structure": "a calculated one from the Alexandria database"}, "ground_state": {"method": "r²SCAN+rVV10", "program": "dft", "energy_above_hull_meV_per_atom": 58, "magnetic_order": "none"}, "notes_on_the_results": {"notes": ["Without the coupling, neither edge is a threefold level that lies clear of the other bands, so no split-off energy is given.", "The remaining notes are on the crystal's structure and ground state.", "The crystal's relaxation moved far from the starting structure."]}, "run_times": {"this_property": ["r²SCAN single point, 2 runs (14 atoms): 10 s (3×3×3 k-mesh) and 28 s (96 k-points) on 4 vCPUs (Intel Xeon).", "r²SCAN single point with band energies (14 atoms, 3×3×3 k-mesh, bands at 43 k-points): 12 s on 16 vCPUs (Intel Xeon).", "r²SCAN single point with band energies (14 atoms, 3×3×3 k-mesh, bands at 4 k-points): 17 s on 4 vCPUs (Intel Xeon).", "r²SCAN+SOC single point with band energies (14 atoms, 3×3×3 k-mesh, with a search for the band edges over many further k-points): 15 s on 16 vCPUs (Intel Xeon).", "Together these used 11 vCPU-minutes."]}}